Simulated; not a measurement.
{"formula": "Li2PdP2O7", "space_group": "Imma", "property": "band gap under pressure", "method": {"name": "r²SCAN, from cells of slightly less and more volume with the shape and atoms relaxed, at 0 K", "program": "dft", "known_error": "In our tests of r²SCAN on nine mostly stiff crystals without moments, the gap's dE/d ln V was on average 1.0 eV from the measured one and its dE/dP 7 meV per GPa, though a soft crystal's error per GPa can be many times that."}, "notes": ["The remaining notes are on the crystal's structure and ground state.", "In our tests on compounds of Rh, Ir, Pd, Pt or Au with oxygen or a halogen, the gap in r²SCAN was typically 30 to 50% narrower than HSE06's, which may itself be too wide."], "caution": "Some of these results are doubtful; see the notes after them.", "structure": {"cell": {"a": 6.389, "b": 13.036, "c": 7.177}, "sites": [["Li", "8g", 0.25, 0.0212, 0.25], ["Pd", "4c", 0.25, 0.25, 0.25], ["P", "8h", 0, 0.1399, 0.5549], ["O", "4e", 0, 0.25, 0.6554], ["O", "8h", 0, 0.0585, 0.7018], ["O", "16j", 0.2003, 0.1352, 0.4351]], "relaxed_in": "r²SCAN", "starting_structure": "a calculated one from the Materials Project"}, "values": {"gap_slope_with_pressure_meV_per_GPa": -32.4, "gap_slope_with_log_volume_eV": 0.88, "least_direct_gap_slope_with_log_volume_eV": 0.71, "hydrostatic_bulk_modulus_GPa": 27.3}, "ground_state": {"method": "r²SCAN", "program": "dft", "energy_above_hull_meV_per_atom": 7, "band_gap_eV": 1.3, "magnetic_order": "none"}, "notes_on_the_results": {"notes": ["With 2% less and more volume (steps of 0.02 in ln V), and the shape and atoms relaxed, the pressure changes by +0.57 and −0.52 GPa, which is a bulk modulus of 27.3 GPa. Each 1% of volume changes a by 0.29%, b by 0.08% and c by 0.62%.", "The r²SCAN gap changes by −18 meV when squeezed and by +17 meV when stretched, so dE/d ln V is 0.88 eV and dE/dP is −32.4 meV per GPa.", "The least direct gap changes by −14 meV when squeezed and by +14 meV when stretched, so its dE/d ln V is 0.71 eV and its dE/dP is −26.0 meV per GPa.", "A slope of under 1 eV in the volume is within the method's error, so even its sign is unsure.", "The remaining notes are on the crystal's structure and ground state.", "The crystal lies 7 meV per atom above another structure of this formula, one built by analogy with a form of Na₂PdP₂O₇, in space group Imma too but with its atoms arranged differently."]}, "run_times": {"this_property": ["r²SCAN relaxation in a fixed cell, 8 runs (24 atoms, 128 k-points): from 10 s (1 step) to 23 s (6 steps) on 16 vCPUs (AMD EPYC), summing to 2.0 min.", "r²SCAN single point with band energies, 3 runs (24 atoms, 32 k-points, bands at 37 k-points): 9 to 10 s each on 16 vCPUs (AMD EPYC), summing to 29 s.", "Together these used 41 vCPU-minutes."]}}